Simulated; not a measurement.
{"material": "amorphous Ge₂₆Ag₇Te₄₃Se₂₄", "nominal_atomic_percent": {"Ag": 7.0, "Ge": 26.0, "Se": 24.0, "Te": 43.0}, "how_its_cells_were_made": "The learned potential PET-MAD-S 1.6 cooled 6 melts of about 100 atoms (starting temperature 900 to 1100 K) at 6.8 to 8.3 K/ps, under 1 GPa and with its pressure corrected to DFT's, to 45% of their starting temperature, and then to 300 K in a few ps. VASP, in r²SCAN+rVV10 without spin, then relaxed each glass's atoms and volume at 0 K. The melts were cooled under a load, which was chosen to bring six trial glasses near their measured densities. So fast a quench leaves more disorder than a real glass has, and the composition may really crystallise or unmix.", "cell": "Number 3 of 6. One cell's values scatter about the glass's.", "atoms_in_the_cell": {"Ag": 6, "Ge": 26, "Se": 24, "Te": 43}, "structure": {"method": "A learned potential's quench, last relaxed in r²SCAN+rVV10 by our DFT code.", "cubic_cell_side_angstrom": 14.465, "positions_angstrom": {"Ag": [[7.76, 12.02, 0.01], [13.84, 5.65, 7.91], [5.96, 9.6, 11.32], [10.16, 13.97, 6.6], [12.46, 9.05, 0.42], [11.45, 12.56, 10.97]], "Ge": [[4.16, 0.6, 14.42], [0.95, 6.19, 11.22], [10.42, 10.43, 4.2], [1.47, 11.68, 2.7], [5.91, 14.25, 11.28], [3.04, 7.27, 12.04], [7.79, 7.03, 14.27], [3.27, 0.28, 4.09], [2.57, 3.16, 1.96], [7.9, 8.27, 3.91], [9.07, 7.96, 6.23], [1.97, 12.84, 10.42], [10.98, 3.62, 2.29], [3.29, 7.82, 8.13], [9.36, 7.9, 10.48], [7.96, 0.45, 7.78], [12.9, 5.09, 14.21], [9.86, 5.47, 8.42], [13.34, 13.12, 7.54], [4.8, 7.72, 1.44], [2.2, 3.42, 6.43], [13.52, 12.31, 13.65], [12.59, 11.48, 4.69], [6.65, 3.06, 5.76], [1.25, 5.26, 4.92], [7.47, 12.9, 4.67]], "Se": [[14.18, 10.23, 3.45], [9.12, 9.72, 2.34], [8.51, 10.08, 10.4], [11.25, 8.41, 5.13], [2.71, 9.59, 12.6], [10.48, 5.99, 2.2], [10.76, 3.32, 8.91], [12.73, 2.98, 0.81], [2.81, 9.84, 1.95], [2.77, 12.47, 4.55], [4.86, 3.22, 2.58], [5.75, 12.19, 12.51], [8.03, 6.0, 9.91], [11.65, 11.48, 0.4], [4.71, 7.48, 10.38], [6.96, 2.67, 8.17], [11.18, 7.39, 9.0], [0.46, 9.05, 6.42], [8.98, 11.45, 5.89], [12.86, 14.4, 12.68], [6.55, 5.48, 12.87], [0.61, 4.93, 13.34], [9.29, 5.48, 6.13], [3.29, 10.37, 7.89]], "Te": [[12.87, 6.77, 1.8], [13.19, 8.42, 12.04], [6.26, 12.05, 2.52], [7.02, 6.22, 2.33], [0.3, 2.12, 7.81], [4.27, 5.74, 13.97], [12.99, 13.99, 5.04], [5.67, 9.53, 4.62], [0.71, 13.48, 0.93], [1.44, 13.45, 7.78], [1.17, 9.08, 0.11], [8.98, 0.32, 0.3], [8.77, 0.71, 4.35], [5.7, 10.59, 8.56], [4.27, 1.51, 6.22], [6.16, 1.64, 13.09], [2.33, 7.63, 5.3], [8.25, 14.01, 10.28], [6.35, 9.21, 14.24], [5.95, 7.73, 6.84], [5.8, 13.33, 6.69], [13.18, 3.72, 9.69], [8.62, 2.96, 1.31], [1.12, 1.59, 3.5], [5.38, 0.59, 2.41], [0.56, 7.91, 8.81], [12.02, 3.01, 4.68], [1.83, 5.58, 2.36], [10.23, 7.86, 13.09], [3.61, 4.79, 8.23], [3.48, 12.64, 13.74], [13.81, 10.97, 11.34], [9.84, 11.07, 12.75], [12.44, 10.69, 7.21], [10.92, 5.16, 12.54], [0.6, 0.53, 11.44], [10.57, 14.12, 2.5], [5.14, 5.43, 5.3], [13.06, 5.51, 5.29], [2.12, 2.2, 14.04], [11.6, 14.39, 8.95], [3.79, 0.36, 9.93], [2.38, 4.01, 10.61]]}}, "density": {"method": "The volume that VASP's r²SCAN+rVV10 gave after the learned potential's quench.", "known_error": "It was about 4% under the measured density in 32 chalcogenide glasses and films.", "g_per_cm3": 5.44}, "thermal_conductivity": {"method": "Calculated by the harmonic theory of Allen and Feldman, in r²SCAN+rVV10 without spin, by our plane-wave PAW DFT code. That relaxed the cell's atoms again at its volume, to 0.003 eV/Å, and found its force constants by perturbation theory, at 420 eV and Γ. They were interpolated to 4×4×4 wavevectors. The long-ranged forces of the Born charges are left out in this cell, where the filled and empty levels at that k-point, which may be a defect's, lie within 0.5 eV, and the levels there are smeared by 0.05 eV. A mode's diffusivity sums its couplings to the others by the heat flux, and we gave that sum's delta function a Gaussian's standard deviation of 0.32 meV, which is four spacings of the lower half of the modes. The modes have Bose–Einstein statistics, and the structure is frozen at every temperature. Anharmonicity, the long free paths of sound waves, any electrons' heat and a film's interfaces are left out.", "known_error": "It usually reads low, and it failed its check on changes. For about 35 chalcogenide glasses and films at room temperature, it gave a median of about 0.75 of the measured value, and 0.6 to 1.15 for eight in ten. Most bulk selenides read about 0.7, as did Ge₂Sb₂Te₅, the best-measured film, while one laboratory's films and two Te-rich glasses mostly read high. It followed the changes among bulk Ge–Ga–Se glasses, but among like tellurides it did worse than assuming none. Other temperatures are unchecked, and many such glasses soften or crystallise below 600 K.", "at_300_k_w_per_m_k": 0.142, "along_x_y_and_z_at_300_k_w_per_m_k": [0.145, 0.128, 0.154], "by_temperature_w_per_m_k": {"100 K": 0.133, "150 K": 0.138, "200 K": 0.14, "250 K": 0.142, "300 K": 0.142, "400 K": 0.143, "500 K": 0.143, "600 K": 0.143}}, "run_times": ["r²SCAN+rVV10 relaxation, perturbation theory and Allen–Feldman sums in our DFT code (99 atoms): 4,391 s on 16 vCPUs (AMD EPYC)."]}